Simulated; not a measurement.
{"formula": "Sm5Ru19P12", "space_group": "P-62m", "property": "plasma frequency and Fermi velocity", "method": {"name": "r²SCAN", "program": "Our DFT code and BoltzTraP2 26.3.1", "known_error": "In our tests on 28 metals, its plasma frequencies missed the measured ones by 13% in the median and were mostly too high, most of all in the magnets Fe and FeSn, at 1.7 and 2.6 times the measured."}, "notes": ["BoltzTraP2 interpolated the bands from 120 irreducible k-points. The sums over the Fermi surface are at 300 K, without spin–orbit coupling. The plasma frequency is Drude's, unscreened. All electrons are taken to have one mean free path λ, which isn't calculated. Correlations that make electrons heavier are left out.", "The remaining notes are on the crystal's structure and ground state.", "Sm is calculated as trivalent, with its 4f electrons held in the core, so their moment and levels are left out. Its PAW file is pslibrary's, regenerated with an added f projector that was set by agreement with VASP."], "values": {"plasma_frequency_eV": 2.0, "rms_fermi_velocity_1e5_m_per_s": 2.34, "resistivity_times_mean_free_path_1e-16_ohm_m2": 30.5, "lowest_plasma_frequency_eV": 1.24, "highest_plasma_frequency_eV": 2.99, "resistivity_times_mean_free_path_along_best_axis_1e-16_ohm_m2": 14.0, "resistivity_times_mean_free_path_along_worst_axis_1e-16_ohm_m2": 74.6}, "structure": {"cell": {"a": 12.504, "c": 3.985}, "sites": [["Sm", "2c", "1/3", "2/3", 0], ["Sm", "3g", 0.1841, 0, 0.5], ["Ru", "1a", 0, 0, 0], ["Ru", "3f", 0.555, 0, 0], ["Ru", "3g", 0.7159, 0, 0.5], ["Ru", "6j", 0.1849, 0.8068, 0], ["Ru", "6k", 0.1247, 0.492, 0.5], ["P", "3f", 0.3746, 0, 0], ["P", "3f", 0.8134, 0, 0], ["P", "6k", 0.1715, 0.6952, 0.5]], "relaxed_in": "r²SCAN", "starting_structure": "a calculated one from the Materials Project"}, "ground_state": {"method": "r²SCAN", "program": "our DFT code", "energy_above_hull_meV_per_atom": 0, "magnetic_order_without_4f_moments": "none"}, "notes_on_the_results": {"notes": ["The plasma frequency is 1.24 eV in the ab plane and 2.99 along c, with a root mean square of 2.00. On their own k-mesh, these sums have 0.42 states per eV and atom at the Fermi level.", "The resistivity times λ is 74.6 × 10⁻¹⁶ Ω m² in the ab plane and 14.0 along c, with a harmonic mean of 30.5."]}, "run_times": {"this_property": ["Our DFT code, r²SCAN single point with band energies, 5 runs (36 atoms, 160 k-points): from 54 s (bands at 54 k-points) to 4.4 min (bands at 320 k-points) on 16 vCPUs, summing to 13 min.", "BoltzTraP2, band interpolation and Boltzmann transport, 3 runs (36 atoms, 17 bands): from 3 s (28 irreducible k-points) to 4 s (120 irreducible k-points) on 4 vCPUs (AMD EPYC), summing to 11 s.", "Together these used 3.4 vCPU-hours."]}}